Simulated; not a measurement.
{"formula": "YV2Ir2", "space_group": "I4/mmm", "property": "electric field gradients and quadrupole couplings", "method": {"name": "r²SCAN", "program": "dft", "known_error": "These runs use the DFT code's usual PAW data, as the ground state did."}, "notes": ["The gradients are for atoms at rest. Vzz is the tensor's principal value of largest size. A coupling is the size of eQVzz/h, for the isotope's tabulated quadrupole moment Q (Stone, IAEA, INDC(NDS)-0833, 2021).", "Spin–orbit coupling is left out, which can move the gradients at and beside Ir. In our tests it moved some heavy elements' by next to nothing, and Bi's in Bi₂Se₃ by over half.", "The gradients are those of the magnetic state, whose order, uneven filling of the orbitals or slight distortion can give a site a gradient or an asymmetry that the structure's symmetry forbids. Where it makes a site's atoms differ, the largest is given. An NQR line leaves out the hyperfine field of that order, which would split it."], "caution": "Some of these results are doubtful; see the notes after them.", "structure": {"cell": {"a": 4.192, "c": 10.237}, "sites": [["Y", "2a", 0, 0, 0], ["V", "4d", 0, 0.5, 0.25], ["Ir", "4e", 0, 0, 0.3729]], "relaxed_in": "r²SCAN", "starting_structure": "a guess, made by putting other elements into a known structure and scaling its cell"}, "values": {"sites": {"Y": {"Vzz_1e21_V_per_m2": 2.62, "asymmetry": 0.0}, "V": {"Vzz_1e21_V_per_m2": 1.45, "asymmetry": 0.0, "isotope": "51V", "quadrupole_coupling_size_MHz": 1.83, "highest_NQR_line_MHz": 0.391}, "Ir": {"Vzz_1e21_V_per_m2": -19.1, "asymmetry": 0.0, "Vzz_axis": "along c (towards a neighbouring Ir)", "isotope": "191Ir", "quadrupole_coupling_size_MHz": 377, "highest_NQR_line_MHz": 189}}}, "ground_state": {"method": "r²SCAN", "program": "dft", "energy_above_hull_meV_per_atom": 89, "magnetic_order": "antiferromagnetic"}, "notes_on_the_results": {"notes": ["By Löwdin's projections in the DFT code, Ir's d orbitals hold 7.93 electrons, and dxy + dx²−y² − (dxz + dyz)/2 − dz² is 0.00, with z along the axis of Vzz. These counts move charge from anions to cations, so they compare only between sites with like neighbours, and to about 0.03 electron. A positive imbalance makes Vzz more positive, but uneven p orbitals, which aren't counted, often outweigh it.", "The gradient at Ir is less sure than the known error says.", "At Y and V, a coarser mesh of k-points may change the gradient by up to a quarter, or by 0.04 × 10²¹ V/m² where it is small.", "The remaining notes are on the crystal's structure and ground state.", "Only some starts reach its moments, and DFT often gives such a metal moments that the real one lacks, so this one's may not be real."]}, "run_times": {"this_property": ["r²SCAN single point with electric field gradients (10 atoms, 2,250 k-points, spin-polarised): 1.9 min on 16 vCPUs (Intel Xeon).", "r²SCAN single point with electric field gradients on a coarser k-mesh as a check (10 atoms, 1,024 k-points, spin-polarised): 3.0 min on 4 vCPUs (Intel Xeon).", "r²SCAN single point (10 atoms, 486 k-points, spin-polarised): 79 s on 4 vCPUs (AMD EPYC).", "Together these used 47 vCPU-minutes."]}}